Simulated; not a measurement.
{"material": "amorphous In₂Si₂O₇ on GaN", "family": "amorphous insulators on GaN and silicon carbide", "design": {"channel": "GaN", "host": "In", "guest": "Si", "share": 0.5, "nitrogen": 0}, "what": "one periodic stack of amorphous In₂Si₂O₇ and GaN(0001), with two interfaces", "formula": "Ga120In22H18N120O86Si22", "method": "Quenched from the melt with the learned potential PET-MAD, and partly relaxed in r²SCAN with the channel's inner planes held. The barriers use this stack's line-up, HSE06 edges for the channel, and dielectric-dependent PBE0 edges for the vibrating glass. The channel is two mirrored halves, whose backs are capped with hydrogen and face each other across a gap.", "check_against_measurements": {"summary": "Barriers for holes were compared with 18 photoemission values from three groups, mostly of simple oxides on GaN. A change of insulator within one group's values was 0.63 eV off, against 1.03 eV for predicting no change, but among the metal oxides alone it was hardly better than predicting no change. Barriers for electrons failed the same check (1.6 eV off, no better than no change), and oxynitrides, the interface's own dipole and the other properties are unchecked.", "properties": {"barrier for holes": {"bar": "missed, with an error in a change of 0.63 eV, where 0.5 was allowed and predicting no change gives 1.03", "least_change_taken_as_resolved": "0.65 eV"}}, "failed": {"barrier for electrons": "an error in a change of 1.63 eV, against a bar of 0.50 and 1.60 for predicting no change"}}, "known_limit": "Against 12 measured cases on GaN and SiC, ten of this method's conduction edges were within about 0.8 eV, as often high as low. MgO's was about 3 eV too low, and that of an oxide of Al and Ti 1.5 eV too high. So a change in the barrier for electrons between insulators was no better than predicting none.", "caveats": ["By our own rule, a cell is partly crystallised if its cations' strongest Bragg peak is over half a perfect crystal's. Glassy ones have 0.15 to 0.4 of it, and some lie between.", "The hybrid's gaps of these glasses can miss those of real films by about 2 eV either way. Silica's is 9.9 eV against a measured 8.9 (Afanas'ev and Stesmans, 2000), and MgO's barriers on GaN are 2.3 eV for holes and 0.1 for electrons, against a measured 1.2 and 2.8 (Supardan and colleagues, 2019)."], "against_photoemission": "This very pair wasn't compared. In the check's SiO₂ on GaN, the barrier for holes is within 0.1 eV of the median of 2 series of measurements (whose values span 1.2 eV). This design may miss by another amount.", "quench_ps": 13.8, "partly_crystallised": false, "strongest_bragg_peak_of_the_cations": 0.206, "barriers_ev": {"electrons": 0.364, "holes": 1.676}, "r2scan_gap_at_one_k_point_ev": 2.12, "largest_force_left_ev_angstrom": 0.054, "structure_from_learned_potential": {"lattice_angstrom": [[9.567, 5.524, 0.0], [-9.567, 5.524, 0.0], [0.0, 0.0, 46.733]], "sites_fractional": [["Ga", 0.0006, 0.5024, 0.6004], ["Ga", 0.1698, 0.831, 0.5974], ["Ga", 0.0037, 0.9978, 0.6007], ["Ga", 0.1673, 0.3366, 0.6013], ["Ga", 0.3414, 0.6683, 0.6027], ["Ga", 0.332, 0.161, 0.596], ["Ga", 0.4967, 0.4893, 0.5988], ["Ga", 0.6699, 0.8303, 0.603], ["Ga", 0.5066, 0.0024, 0.6012], ["Ga", 0.6679, 0.3315, 0.6001], ["Ga", 0.8353, 0.6653, 0.6009], ["Ga", 0.8381, 0.1707, 0.6026], ["N", 0.174, 0.665, 0.5871], ["N", 0.3398, 0.9991, 0.5848], ["N", 0.1675, 0.1697, 0.5866], ["N", 0.3348, 0.5001, 0.5873], ["N", 0.5056, 0.8328, 0.5876], ["N", 0.5001, 0.3276, 0.5848], ["N", 0.6631, 0.6614, 0.5876], ["N", 0.8354, 0.999, 0.5889], ["N", 0.6739, 0.1693, 0.5867], ["N", 0.8317, 0.499, 0.5864], ["N", 0.0004, 0.8309, 0.5856], ["N", 0.0026, 0.3364, 0.5866], ["Ga", 0.168, 0.6657, 0.5451], ["Ga", 0.335, 0.9997, 0.5439], ["Ga", 0.166, 0.1675, 0.5447], ["Ga", 0.333, 0.5003, 0.5453], ["Ga", 0.5008, 0.833, 0.5458], ["Ga", 0.5008, 0.333, 0.5438], ["Ga", 0.6664, 0.6666, 0.5455], ["Ga", 0.8331, 1.0, 0.5461], ["Ga", 0.668, 0.1671, 0.5453], ["Ga", 0.833, 0.5, 0.545], ["Ga", 0.9995, 0.8329, 0.5446], ["Ga", 0.9999, 0.3336, 0.5453], ["N", 0.0, 0.5, 0.5311], ["N", 0.1667, 0.8333, 0.5311], ["N", 0.0, 0.0, 0.5311], ["N", 0.1667, 0.3333, 0.5311], ["N", 0.3333, 0.6667, 0.5311], ["N", 0.3333, 0.1667, 0.5311], ["N", 0.5, 0.5, 0.5311], ["N", 0.6667, 0.8333, 0.5311], ["N", 0.5, 0.0, 0.5311], ["N", 0.6667, 0.3333, 0.5311], ["N", 0.8333, 0.6667, 0.5311], ["N", 0.8333, 0.1667, 0.5311], ["Ga", 0.0, 0.5, 0.4892], ["Ga", 0.1667, 0.8333, 0.4892], ["Ga", 0.0, 0.0, 0.4892], ["Ga", 0.1667, 0.3333, 0.4892], ["Ga", 0.3333, 0.6667, 0.4892], ["Ga", 0.3333, 0.1667, 0.4892], ["Ga", 0.5, 0.5, 0.4892], ["Ga", 0.6667, 0.8333, 0.4892], ["Ga", 0.5, 0.0, 0.4892], ["Ga", 0.6667, 0.3333, 0.4892], ["Ga", 0.8333, 0.6667, 0.4892], ["Ga", 0.8333, 0.1667, 0.4892], ["N", 0.1667, 0.6667, 0.4755], ["N", 0.3333, 1.0, 0.4755], ["N", 0.1667, 0.1667, 0.4755], ["N", 0.3333, 0.5, 0.4755], ["N", 0.5, 0.8333, 0.4755], ["N", 0.5, 0.3333, 0.4755], ["N", 0.6667, 0.6667, 0.4755], ["N", 0.8333, 1.0, 0.4755], ["N", 0.6667, 0.1667, 0.4755], ["N", 0.8333, 0.5, 0.4755], ["N", 0.0, 0.8333, 0.4755], ["N", 1.0, 0.3333, 0.4755], ["Ga", 0.1667, 0.6667, 0.4337], ["Ga", 0.3333, 1.0, 0.4337], ["Ga", 0.1667, 0.1667, 0.4337], ["Ga", 0.3333, 0.5, 0.4337], ["Ga", 0.5, 0.8333, 0.4337], ["Ga", 0.5, 0.3333, 0.4337], ["Ga", 0.6667, 0.6667, 0.4337], ["Ga", 0.8333, 1.0, 0.4337], ["Ga", 0.6667, 0.1667, 0.4337], ["Ga", 0.8333, 0.5, 0.4337], ["Ga", 0.0, 0.8333, 0.4337], ["Ga", 1.0, 0.3333, 0.4337], ["N", 0.0, 0.5, 0.42], ["N", 0.1667, 0.8333, 0.42], ["N", 0.0, 0.0, 0.42], ["N", 0.1667, 0.3333, 0.42], ["N", 0.3333, 0.6667, 0.42], ["N", 0.3333, 0.1667, 0.42], ["N", 0.5, 0.5, 0.42], ["N", 0.6667, 0.8333, 0.42], ["N", 0.5, 0.0, 0.42], ["N", 0.6667, 0.3333, 0.42], ["N", 0.8333, 0.6667, 0.42], ["N", 0.8333, 0.1667, 0.42], ["Ga", 0.0, 0.5, 0.3781], ["Ga", 0.1667, 0.8333, 0.3781], ["Ga", 0.0, 0.0, 0.3781], ["Ga", 0.1667, 0.3333, 0.3781], ["Ga", 0.3333, 0.6667, 0.3781], ["Ga", 0.3333, 0.1667, 0.3781], ["Ga", 0.5, 0.5, 0.3781], ["Ga", 0.6667, 0.8333, 0.3781], ["Ga", 0.5, 0.0, 0.3781], ["Ga", 0.6667, 0.3333, 0.3781], ["Ga", 0.8333, 0.6667, 0.3781], ["Ga", 0.8333, 0.1667, 0.3781], ["N", 0.1667, 0.6667, 0.3644], ["N", 0.3333, 1.0, 0.3644], ["N", 0.1667, 0.1667, 0.3644], ["N", 0.3333, 0.5, 0.3644], ["N", 0.5, 0.8333, 0.3644], ["N", 0.5, 0.3333, 0.3644], ["N", 0.6667, 0.6667, 0.3644], ["N", 0.8333, 1.0, 0.3644], ["N", 0.6667, 0.1667, 0.3644], ["N", 0.8333, 0.5, 0.3644], ["N", 0.0, 0.8333, 0.3644], ["N", 1.0, 0.3333, 0.3644], ["H", 0.3333, 1.0, 0.3426], ["H", 0.1667, 0.1667, 0.3426], ["H", 0.3333, 0.5, 0.3426], ["H", 0.5, 0.8333, 0.3426], ["H", 0.6667, 0.6667, 0.3426], ["H", 0.6667, 0.1667, 0.3426], ["H", 0.8333, 0.5, 0.3426], ["H", 0.0, 0.8333, 0.3426], ["H", 1.0, 0.3333, 0.3426], ["Ga", 0.9981, 0.5023, 0.0006], ["Ga", 0.1679, 0.8354, 0.0003], ["Ga", 0.9931, 0.9993, 0.0002], ["Ga", 0.1536, 0.3337, 0.9994], ["Ga", 0.3303, 0.6672, 0.0075], ["Ga", 0.3293, 0.1673, 0.9984], ["Ga", 0.4952, 0.5035, 0.9987], ["Ga", 0.6655, 0.8355, 0.001], ["Ga", 0.4959, 0.0019, 0.9977], ["Ga", 0.6639, 0.3339, 0.9995], ["Ga", 0.8277, 0.6641, 0.9994], ["Ga", 0.8266, 0.1657, 0.0012], ["N", 0.164, 0.6665, 0.0154], ["N", 0.3315, 0.004, 0.0136], ["N", 0.1629, 0.1694, 0.0121], ["N", 0.3265, 0.497, 0.014], ["N", 0.4976, 0.8349, 0.0134], ["N", 0.4952, 0.3362, 0.0121], ["N", 0.6612, 0.667, 0.0137], ["N", 0.8286, 0.0003, 0.0154], ["N", 0.6612, 0.1665, 0.0139], ["N", 0.8299, 0.4996, 0.014], ["N", 0.9976, 0.8325, 0.0126], ["N", 0.9905, 0.3335, 0.0146], ["Ga", 0.1647, 0.6664, 0.0568], ["Ga", 0.3339, 0.0011, 0.055], ["Ga", 0.1667, 0.167, 0.0547], ["Ga", 0.3328, 0.4978, 0.0561], ["Ga", 0.5018, 0.8359, 0.056], ["Ga", 0.4996, 0.3335, 0.0546], ["Ga", 0.6662, 0.6665, 0.0553], ["Ga", 0.8332, 0.0004, 0.0562], ["Ga", 0.6661, 0.1669, 0.0552], ["Ga", 0.8325, 0.4996, 0.0553], ["Ga", 0.9994, 0.8329, 0.0549], ["Ga", 0.9986, 0.3333, 0.0558], ["N", 0.0, 0.5, 0.0693], ["N", 0.1667, 0.8333, 0.0693], ["N", 0.0, 0.0, 0.0693], ["N", 0.1667, 0.3333, 0.0693], ["N", 0.3333, 0.6667, 0.0693], ["N", 0.3333, 0.1667, 0.0693], ["N", 0.5, 0.5, 0.0693], ["N", 0.6667, 0.8333, 0.0693], ["N", 0.5, 0.0, 0.0693], ["N", 0.6667, 0.3333, 0.0693], ["N", 0.8333, 0.6667, 0.0693], ["N", 0.8333, 0.1667, 0.0693], ["Ga", 0.0, 0.5, 0.1111], ["Ga", 0.1667, 0.8333, 0.1111], ["Ga", 0.0, 0.0, 0.1111], ["Ga", 0.1667, 0.3333, 0.1111], ["Ga", 0.3333, 0.6667, 0.1111], ["Ga", 0.3333, 0.1667, 0.1111], ["Ga", 0.5, 0.5, 0.1111], ["Ga", 0.6667, 0.8333, 0.1111], ["Ga", 0.5, 0.0, 0.1111], ["Ga", 0.6667, 0.3333, 0.1111], ["Ga", 0.8333, 0.6667, 0.1111], ["Ga", 0.8333, 0.1667, 0.1111], ["N", 0.1667, 0.6667, 0.1248], ["N", 0.3333, 1.0, 0.1248], ["N", 0.1667, 0.1667, 0.1248], ["N", 0.3333, 0.5, 0.1248], ["N", 0.5, 0.8333, 0.1248], ["N", 0.5, 0.3333, 0.1248], ["N", 0.6667, 0.6667, 0.1248], ["N", 0.8333, 1.0, 0.1248], ["N", 0.6667, 0.1667, 0.1248], ["N", 0.8333, 0.5, 0.1248], ["N", 0.0, 0.8333, 0.1248], ["N", 1.0, 0.3333, 0.1248], ["Ga", 0.1667, 0.6667, 0.1667], ["Ga", 0.3333, 1.0, 0.1667], ["Ga", 0.1667, 0.1667, 0.1667], ["Ga", 0.3333, 0.5, 0.1667], ["Ga", 0.5, 0.8333, 0.1667], ["Ga", 0.5, 0.3333, 0.1667], ["Ga", 0.6667, 0.6667, 0.1667], ["Ga", 0.8333, 1.0, 0.1667], ["Ga", 0.6667, 0.1667, 0.1667], ["Ga", 0.8333, 0.5, 0.1667], ["Ga", 0.0, 0.8333, 0.1667], ["Ga", 1.0, 0.3333, 0.1667], ["N", 0.0, 0.5, 0.1804], ["N", 0.1667, 0.8333, 0.1804], ["N", 0.0, 0.0, 0.1804], ["N", 0.1667, 0.3333, 0.1804], ["N", 0.3333, 0.6667, 0.1804], ["N", 0.3333, 0.1667, 0.1804], ["N", 0.5, 0.5, 0.1804], ["N", 0.6667, 0.8333, 0.1804], ["N", 0.5, 0.0, 0.1804], ["N", 0.6667, 0.3333, 0.1804], ["N", 0.8333, 0.6667, 0.1804], ["N", 0.8333, 0.1667, 0.1804], ["Ga", 0.0, 0.5, 0.2223], ["Ga", 0.1667, 0.8333, 0.2223], ["Ga", 0.0, 0.0, 0.2223], ["Ga", 0.1667, 0.3333, 0.2223], ["Ga", 0.3333, 0.6667, 0.2223], ["Ga", 0.3333, 0.1667, 0.2223], ["Ga", 0.5, 0.5, 0.2223], ["Ga", 0.6667, 0.8333, 0.2223], ["Ga", 0.5, 0.0, 0.2223], ["Ga", 0.6667, 0.3333, 0.2223], ["Ga", 0.8333, 0.6667, 0.2223], ["Ga", 0.8333, 0.1667, 0.2223], ["N", 0.1667, 0.6667, 0.236], ["N", 0.3333, 1.0, 0.236], ["N", 0.1667, 0.1667, 0.236], ["N", 0.3333, 0.5, 0.236], ["N", 0.5, 0.8333, 0.236], ["N", 0.5, 0.3333, 0.236], ["N", 0.6667, 0.6667, 0.236], ["N", 0.8333, 1.0, 0.236], ["N", 0.6667, 0.1667, 0.236], ["N", 0.8333, 0.5, 0.236], ["N", 0.0, 0.8333, 0.236], ["N", 1.0, 0.3333, 0.236], ["H", 0.3333, 1.0, 0.2578], ["H", 0.1667, 0.1667, 0.2578], ["H", 0.3333, 0.5, 0.2578], ["H", 0.5, 0.8333, 0.2578], ["H", 0.6667, 0.6667, 0.2578], ["H", 0.6667, 0.1667, 0.2578], ["H", 0.8333, 0.5, 0.2578], ["H", 0.0, 0.8333, 0.2578], ["H", 1.0, 0.3333, 0.2578], ["O", 0.8489, 0.8079, 0.9136], ["O", 0.9367, 0.0526, 0.7901], ["In", 0.6891, 0.4567, 0.6955], ["O", 0.5962, 0.9903, 0.8052], ["In", 0.8168, 0.4928, 0.9356], ["In", 0.6334, 0.4322, 0.7721], ["O", 0.6294, 0.2055, 0.8973], ["O", 0.374, 0.0994, 0.8525], ["O", 0.9036, 0.1489, 0.7386], ["O", 0.0386, 0.1882, 0.682], ["Si", 0.0188, 0.2897, 0.6608], ["Si", 0.009, 0.8428, 0.9094], ["O", 0.4525, 0.7265, 0.7157], ["In", 0.5292, 0.1545, 0.9355], ["Si", 0.2897, 0.1753, 0.767], ["O", 0.9601, 0.4213, 0.8356], ["In", 0.8179, 0.2782, 0.7439], ["Si", 0.8261, 0.9984, 0.9488], ["O", 0.6543, 0.8297, 0.7545], ["In", 0.2944, 0.4755, 0.9361], ["O", 0.9559, 0.953, 0.7374], ["Si", 0.7425, 0.7269, 0.6614], ["Si", 0.0129, 0.5547, 0.6706], ["O", 0.4725, 0.5657, 0.7552], ["Si", 0.5742, 0.8535, 0.8234], ["Si", 0.9271, 0.4465, 0.7964], ["O", 0.526, 0.3768, 0.8635], ["O", 0.6817, 0.8202, 0.6442], ["O", 0.0303, 0.8634, 0.8756], ["In", 0.4919, 0.1241, 0.7119], ["In", 0.824, 0.1122, 0.8149], ["O", 0.9644, 0.0029, 0.9619], ["O", 0.3535, 0.9015, 0.8908], ["O", 0.4359, 0.4037, 0.6364], ["O", 0.8059, 0.4888, 0.8042], ["O", 0.1034, 0.5724, 0.8013], ["O", 0.63, 0.2409, 0.7665], ["Si", 0.3644, 0.5675, 0.7309], ["In", 0.986, 0.2617, 0.9263], ["O", 0.2393, 0.6425, 0.9291], ["O", 0.8274, 0.6893, 0.6388], ["O", 0.5099, 0.9983, 0.9598], ["In", 0.1433, 0.666, 0.7575], ["O", 0.6108, 0.5861, 0.6751], ["Si", 0.2167, 0.8377, 0.6933], ["O", 0.3303, 0.4562, 0.706], ["O", 0.2335, 0.5563, 0.7469], ["O", 0.94, 0.4844, 0.7602], ["O", 0.6218, 0.3216, 0.6384], ["O", 0.3306, 0.1398, 0.639], ["O", 0.5096, 0.7202, 0.8024], ["O", 0.4723, 0.5397, 0.9602], ["O", 0.9081, 0.3919, 0.9156], ["O", 0.9821, 0.5403, 0.637], ["O", 0.3863, 0.674, 0.6423], ["Si", 0.2437, 0.1436, 0.9292], ["Si", 0.1373, 0.8799, 0.7914], ["In", 0.535, 0.0488, 0.8676], ["O", 0.7329, 0.8973, 0.8359], ["Si", 0.472, 0.2866, 0.6504], ["O", 0.8073, 0.4986, 0.8661], ["Si", 0.9907, 0.0902, 0.7576], ["O", 0.066, 0.818, 0.8231], ["In", 0.5182, 0.8654, 0.6643], ["O", 0.1925, 0.8668, 0.6351], ["O", 0.0104, 0.7692, 0.7714], ["O", 0.7441, 0.1413, 0.8531], ["O", 0.2132, 0.4549, 0.8398], ["O", 0.4193, 0.3091, 0.7812], ["In", 0.7472, 0.857, 0.8799], ["O", 0.0526, 0.0107, 0.6386], ["O", 0.1617, 0.1957, 0.7554], ["Si", 0.2018, 0.3711, 0.8696], ["O", 0.3368, 0.1641, 0.9582], ["O", 0.4819, 0.8393, 0.8512], ["O", 0.8759, 0.2825, 0.79], ["O", 0.3875, 0.9253, 0.6919], ["In", 0.3659, 0.7171, 0.8887], ["O", 0.0299, 0.7106, 0.9203], ["Si", 0.1316, 0.6863, 0.9435], ["O", 0.2093, 0.8217, 0.9633], ["Si", 0.1268, 0.5366, 0.8346], ["O", 0.1265, 0.3856, 0.9635], ["O", 0.3115, 0.4969, 0.8915], ["O", 0.6895, 0.8554, 0.961], ["Si", 0.6734, 0.5092, 0.8748], ["O", 0.3528, 0.1007, 0.7452], ["O", 0.1307, 0.9822, 0.9246], ["In", 0.8419, 0.6748, 0.8231], ["O", 0.5648, 0.748, 0.904], ["O", 0.7863, 0.633, 0.9616], ["O", 0.1392, 0.7941, 0.7244], ["O", 0.015, 0.4127, 0.68], ["O", 0.8438, 0.8132, 0.6886], ["O", 0.8361, 0.0374, 0.9148], ["Si", 0.5811, 0.8718, 0.7287], ["O", 0.1676, 0.6902, 0.6774], ["In", 0.8414, 0.3319, 0.8739], ["Si", 0.5853, 0.6901, 0.7753], ["O", 0.2744, 0.8582, 0.786], ["O", 0.37, 0.1918, 0.905], ["O", 0.5377, 0.982, 0.7405], ["O", 0.2057, 0.0477, 0.7911], ["O", 0.7289, 0.5567, 0.7353], ["O", 0.6653, 0.3282, 0.9604], ["O", 0.1741, 0.956, 0.6832], ["O", 0.1657, 0.3704, 0.641], ["O", 0.1874, 0.6656, 0.857], ["In", 0.3699, 0.5053, 0.665], ["O", 0.6637, 0.5152, 0.9097], ["O", 0.0434, 0.3, 0.8817], ["O", 0.5443, 0.019, 0.6386], ["O", 0.253, 0.2582, 0.8637], ["O", 0.0072, 0.5586, 0.9628], ["O", 0.8334, 0.1428, 0.9618], ["In", 0.8901, 0.0159, 0.6997], ["O", 0.4756, 0.2816, 0.6849], ["O", 0.6907, 0.6439, 0.7894], ["O", 0.6713, 0.9419, 0.6995], ["O", 0.1841, 0.249, 0.9268], ["O", 0.8839, 0.2055, 0.6404], ["O", 0.7089, 0.657, 0.8582], ["In", 0.4724, 0.0397, 0.7771], ["Si", 0.1777, 0.9896, 0.6493], ["In", 0.6523, 0.6714, 0.9355], ["O", 0.6995, 0.2749, 0.7085], ["In", 0.2035, 0.8707, 0.8593], ["O", 0.9049, 0.5791, 0.6902], ["Si", 0.3829, 0.2326, 0.87], ["In", 0.9188, 0.7468, 0.728]]}, "structure_after_r2scan": {"lattice_angstrom": [[9.567, 5.524, 0.0], [-9.567, 5.524, 0.0], [0.0, 0.0, 46.733]], "sites_fractional": [["Ga", 0.0012, 0.5028, 0.6003], ["Ga", 0.1701, 0.8311, 0.5976], ["Ga", 0.0043, 0.9978, 0.6006], ["Ga", 0.1673, 0.3364, 0.6009], ["Ga", 0.3417, 0.6681, 0.6024], ["Ga", 0.3324, 0.1611, 0.596], ["Ga", 0.4973, 0.4893, 0.5986], ["Ga", 0.6704, 0.83, 0.6029], ["Ga", 0.507, 0.002, 0.6012], ["Ga", 0.6684, 0.3313, 0.5999], ["Ga", 0.8358, 0.6658, 0.6008], ["Ga", 0.8392, 0.1705, 0.6025], ["N", 0.1745, 0.6654, 0.5871], ["N", 0.34, 0.9994, 0.585], ["N", 0.1681, 0.1697, 0.5866], ["N", 0.3353, 0.4998, 0.5872], ["N", 0.5064, 0.8327, 0.5877], ["N", 0.5003, 0.3275, 0.5848], ["N", 0.6637, 0.6615, 0.5876], ["N", 0.8359, 0.9988, 0.5889], ["N", 0.6742, 0.1687, 0.5869], ["N", 0.8322, 0.4993, 0.5864], ["N", 0.001, 0.8311, 0.5856], ["N", 0.003, 0.3367, 0.5866], ["Ga", 0.1681, 0.6659, 0.5451], ["Ga", 0.3351, 0.9996, 0.544], ["Ga", 0.1661, 0.1675, 0.5447], ["Ga", 0.3331, 0.5004, 0.5452], ["Ga", 0.5009, 0.8331, 0.5457], ["Ga", 0.5008, 0.333, 0.5437], ["Ga", 0.6665, 0.6667, 0.5454], ["Ga", 0.8331, 0.9999, 0.546], ["Ga", 0.668, 0.1669, 0.5453], ["Ga", 0.833, 0.5001, 0.545], ["Ga", 0.9995, 0.8329, 0.5446], ["Ga", 0.9999, 0.3336, 0.5452], ["N", 0.0, 0.5, 0.5311], ["N", 0.1667, 0.8333, 0.5311], ["N", 0.0, 0.0, 0.5311], ["N", 0.1667, 0.3333, 0.5311], ["N", 0.3333, 0.6667, 0.5311], ["N", 0.3333, 0.1667, 0.5311], ["N", 0.5, 0.5, 0.5311], ["N", 0.6667, 0.8333, 0.5311], ["N", 0.5, 0.0, 0.5311], ["N", 0.6667, 0.3333, 0.5311], ["N", 0.8333, 0.6667, 0.5311], ["N", 0.8333, 0.1667, 0.5311], ["Ga", 0.0, 0.5, 0.4892], ["Ga", 0.1667, 0.8333, 0.4892], ["Ga", 0.0, 0.0, 0.4892], ["Ga", 0.1667, 0.3333, 0.4892], ["Ga", 0.3333, 0.6667, 0.4892], ["Ga", 0.3333, 0.1667, 0.4892], ["Ga", 0.5, 0.5, 0.4892], ["Ga", 0.6667, 0.8333, 0.4892], ["Ga", 0.5, 0.0, 0.4892], ["Ga", 0.6667, 0.3333, 0.4892], ["Ga", 0.8333, 0.6667, 0.4892], ["Ga", 0.8333, 0.1667, 0.4892], ["N", 0.1667, 0.6667, 0.4755], ["N", 0.3333, 1.0, 0.4755], ["N", 0.1667, 0.1667, 0.4755], ["N", 0.3333, 0.5, 0.4755], ["N", 0.5, 0.8333, 0.4755], ["N", 0.5, 0.3333, 0.4755], ["N", 0.6667, 0.6667, 0.4755], ["N", 0.8333, 1.0, 0.4755], ["N", 0.6667, 0.1667, 0.4755], ["N", 0.8333, 0.5, 0.4755], ["N", 0.0, 0.8333, 0.4755], ["N", 1.0, 0.3333, 0.4755], ["Ga", 0.1667, 0.6667, 0.4337], ["Ga", 0.3333, 1.0, 0.4337], ["Ga", 0.1667, 0.1667, 0.4337], ["Ga", 0.3333, 0.5, 0.4337], ["Ga", 0.5, 0.8333, 0.4337], ["Ga", 0.5, 0.3333, 0.4337], ["Ga", 0.6667, 0.6667, 0.4337], ["Ga", 0.8333, 1.0, 0.4337], ["Ga", 0.6667, 0.1667, 0.4337], ["Ga", 0.8333, 0.5, 0.4337], ["Ga", 0.0, 0.8333, 0.4337], ["Ga", 1.0, 0.3333, 0.4337], ["N", 0.0, 0.5, 0.42], ["N", 0.1667, 0.8333, 0.42], ["N", 0.0, 0.0, 0.42], ["N", 0.1667, 0.3333, 0.42], ["N", 0.3333, 0.6667, 0.42], ["N", 0.3333, 0.1667, 0.42], ["N", 0.5, 0.5, 0.42], ["N", 0.6667, 0.8333, 0.42], ["N", 0.5, 0.0, 0.42], ["N", 0.6667, 0.3333, 0.42], ["N", 0.8333, 0.6667, 0.42], ["N", 0.8333, 0.1667, 0.42], ["Ga", 0.0, 0.5, 0.3781], ["Ga", 0.1667, 0.8333, 0.3781], ["Ga", 0.0, 0.0, 0.3781], ["Ga", 0.1667, 0.3333, 0.3781], ["Ga", 0.3333, 0.6667, 0.3781], ["Ga", 0.3333, 0.1667, 0.3781], ["Ga", 0.5, 0.5, 0.3781], ["Ga", 0.6667, 0.8333, 0.3781], ["Ga", 0.5, 0.0, 0.3781], ["Ga", 0.6667, 0.3333, 0.3781], ["Ga", 0.8333, 0.6667, 0.3781], ["Ga", 0.8333, 0.1667, 0.3781], ["N", 0.1667, 0.6667, 0.3644], ["N", 0.3333, 1.0, 0.3644], ["N", 0.1667, 0.1667, 0.3644], ["N", 0.3333, 0.5, 0.3644], ["N", 0.5, 0.8333, 0.3644], ["N", 0.5, 0.3333, 0.3644], ["N", 0.6667, 0.6667, 0.3644], ["N", 0.8333, 1.0, 0.3644], ["N", 0.6667, 0.1667, 0.3644], ["N", 0.8333, 0.5, 0.3644], ["N", 0.0, 0.8333, 0.3644], ["N", 1.0, 0.3333, 0.3644], ["H", 0.3333, 1.0, 0.3426], ["H", 0.1667, 0.1667, 0.3426], ["H", 0.3333, 0.5, 0.3426], ["H", 0.5, 0.8333, 0.3426], ["H", 0.6667, 0.6667, 0.3426], ["H", 0.6667, 0.1667, 0.3426], ["H", 0.8333, 0.5, 0.3426], ["H", 0.0, 0.8333, 0.3426], ["H", 1.0, 0.3333, 0.3426], ["Ga", 0.9992, 0.503, 0.0004], ["Ga", 0.1693, 0.8354, 0.0003], ["Ga", 0.9947, 0.9994, 0.0001], ["Ga", 0.1557, 0.3343, 0.9995], ["Ga", 0.3313, 0.6674, 0.007], ["Ga", 0.331, 0.1674, 0.9983], ["Ga", 0.4963, 0.5035, 0.9989], ["Ga", 0.6666, 0.8354, 0.001], ["Ga", 0.4971, 0.0015, 0.9979], ["Ga", 0.6658, 0.3343, 0.9991], ["Ga", 0.8291, 0.6635, 0.9991], ["Ga", 0.8278, 0.1657, 0.001], ["N", 0.1652, 0.6668, 0.0154], ["N", 0.3327, 0.0042, 0.0136], ["N", 0.1645, 0.1695, 0.012], ["N", 0.328, 0.4975, 0.014], ["N", 0.499, 0.8348, 0.0135], ["N", 0.497, 0.3362, 0.012], ["N", 0.6631, 0.6671, 0.0136], ["N", 0.8301, 0.0004, 0.0153], ["N", 0.6627, 0.1669, 0.0138], ["N", 0.8313, 0.4997, 0.0139], ["N", 0.9987, 0.8326, 0.0125], ["N", 0.9921, 0.3339, 0.0144], ["Ga", 0.1649, 0.6665, 0.0568], ["Ga", 0.3339, 0.0012, 0.0551], ["Ga", 0.1668, 0.167, 0.0547], ["Ga", 0.3329, 0.498, 0.0561], ["Ga", 0.5018, 0.8358, 0.056], ["Ga", 0.4998, 0.3335, 0.0545], ["Ga", 0.6665, 0.6665, 0.0552], ["Ga", 0.8333, 0.0005, 0.0561], ["Ga", 0.6663, 0.167, 0.0552], ["Ga", 0.8326, 0.4996, 0.0553], ["Ga", 0.9994, 0.8329, 0.0548], ["Ga", 0.9985, 0.3334, 0.0557], ["N", 0.0, 0.5, 0.0693], ["N", 0.1667, 0.8333, 0.0693], ["N", 0.0, 0.0, 0.0693], ["N", 0.1667, 0.3333, 0.0693], ["N", 0.3333, 0.6667, 0.0693], ["N", 0.3333, 0.1667, 0.0693], ["N", 0.5, 0.5, 0.0693], ["N", 0.6667, 0.8333, 0.0693], ["N", 0.5, 0.0, 0.0693], ["N", 0.6667, 0.3333, 0.0693], ["N", 0.8333, 0.6667, 0.0693], ["N", 0.8333, 0.1667, 0.0693], ["Ga", 0.0, 0.5, 0.1111], ["Ga", 0.1667, 0.8333, 0.1111], ["Ga", 0.0, 0.0, 0.1111], ["Ga", 0.1667, 0.3333, 0.1111], ["Ga", 0.3333, 0.6667, 0.1111], ["Ga", 0.3333, 0.1667, 0.1111], ["Ga", 0.5, 0.5, 0.1111], ["Ga", 0.6667, 0.8333, 0.1111], ["Ga", 0.5, 0.0, 0.1111], ["Ga", 0.6667, 0.3333, 0.1111], ["Ga", 0.8333, 0.6667, 0.1111], ["Ga", 0.8333, 0.1667, 0.1111], ["N", 0.1667, 0.6667, 0.1248], ["N", 0.3333, 1.0, 0.1248], ["N", 0.1667, 0.1667, 0.1248], ["N", 0.3333, 0.5, 0.1248], ["N", 0.5, 0.8333, 0.1248], ["N", 0.5, 0.3333, 0.1248], ["N", 0.6667, 0.6667, 0.1248], ["N", 0.8333, 1.0, 0.1248], ["N", 0.6667, 0.1667, 0.1248], ["N", 0.8333, 0.5, 0.1248], ["N", 0.0, 0.8333, 0.1248], ["N", 1.0, 0.3333, 0.1248], ["Ga", 0.1667, 0.6667, 0.1667], ["Ga", 0.3333, 1.0, 0.1667], ["Ga", 0.1667, 0.1667, 0.1667], ["Ga", 0.3333, 0.5, 0.1667], ["Ga", 0.5, 0.8333, 0.1667], ["Ga", 0.5, 0.3333, 0.1667], ["Ga", 0.6667, 0.6667, 0.1667], ["Ga", 0.8333, 1.0, 0.1667], ["Ga", 0.6667, 0.1667, 0.1667], ["Ga", 0.8333, 0.5, 0.1667], ["Ga", 0.0, 0.8333, 0.1667], ["Ga", 1.0, 0.3333, 0.1667], ["N", 0.0, 0.5, 0.1804], ["N", 0.1667, 0.8333, 0.1804], ["N", 0.0, 0.0, 0.1804], ["N", 0.1667, 0.3333, 0.1804], ["N", 0.3333, 0.6667, 0.1804], ["N", 0.3333, 0.1667, 0.1804], ["N", 0.5, 0.5, 0.1804], ["N", 0.6667, 0.8333, 0.1804], ["N", 0.5, 0.0, 0.1804], ["N", 0.6667, 0.3333, 0.1804], ["N", 0.8333, 0.6667, 0.1804], ["N", 0.8333, 0.1667, 0.1804], ["Ga", 0.0, 0.5, 0.2223], ["Ga", 0.1667, 0.8333, 0.2223], ["Ga", 0.0, 0.0, 0.2223], ["Ga", 0.1667, 0.3333, 0.2223], ["Ga", 0.3333, 0.6667, 0.2223], ["Ga", 0.3333, 0.1667, 0.2223], ["Ga", 0.5, 0.5, 0.2223], ["Ga", 0.6667, 0.8333, 0.2223], ["Ga", 0.5, 0.0, 0.2223], ["Ga", 0.6667, 0.3333, 0.2223], ["Ga", 0.8333, 0.6667, 0.2223], ["Ga", 0.8333, 0.1667, 0.2223], ["N", 0.1667, 0.6667, 0.236], ["N", 0.3333, 1.0, 0.236], ["N", 0.1667, 0.1667, 0.236], ["N", 0.3333, 0.5, 0.236], ["N", 0.5, 0.8333, 0.236], ["N", 0.5, 0.3333, 0.236], ["N", 0.6667, 0.6667, 0.236], ["N", 0.8333, 1.0, 0.236], ["N", 0.6667, 0.1667, 0.236], ["N", 0.8333, 0.5, 0.236], ["N", 0.0, 0.8333, 0.236], ["N", 1.0, 0.3333, 0.236], ["H", 0.3333, 1.0, 0.2578], ["H", 0.1667, 0.1667, 0.2578], ["H", 0.3333, 0.5, 0.2578], ["H", 0.5, 0.8333, 0.2578], ["H", 0.6667, 0.6667, 0.2578], ["H", 0.6667, 0.1667, 0.2578], ["H", 0.8333, 0.5, 0.2578], ["H", 0.0, 0.8333, 0.2578], ["H", 1.0, 0.3333, 0.2578], ["O", 0.8538, 0.8061, 0.9139], ["O", 0.9427, 0.0544, 0.79], ["In", 0.6893, 0.458, 0.6962], ["O", 0.6048, 0.9923, 0.8051], ["In", 0.8203, 0.4913, 0.9342], ["In", 0.6421, 0.4366, 0.7731], ["O", 0.6374, 0.2031, 0.898], ["O", 0.3824, 0.1015, 0.8522], ["O", 0.9083, 0.1536, 0.7389], ["O", 0.0417, 0.189, 0.6819], ["Si", 0.0197, 0.2894, 0.6606], ["Si", 0.0146, 0.844, 0.9097], ["O", 0.4547, 0.7296, 0.7155], ["In", 0.5339, 0.1528, 0.9358], ["Si", 0.2981, 0.1828, 0.7671], ["O", 0.9661, 0.4287, 0.8367], ["In", 0.8215, 0.2815, 0.7457], ["Si", 0.8274, 0.9974, 0.9488], ["O", 0.6563, 0.832, 0.7542], ["In", 0.2991, 0.4764, 0.9359], ["O", 0.9604, 0.9578, 0.737], ["Si", 0.7439, 0.7273, 0.6615], ["Si", 0.0124, 0.5534, 0.6706], ["O", 0.47, 0.5698, 0.7554], ["Si", 0.582, 0.8562, 0.8237], ["Si", 0.9321, 0.4519, 0.7984], ["O", 0.5374, 0.3769, 0.8629], ["O", 0.6814, 0.8193, 0.6444], ["O", 0.0364, 0.869, 0.8759], ["In", 0.4919, 0.1232, 0.7113], ["In", 0.8323, 0.1154, 0.8151], ["O", 0.9666, 0.0031, 0.9618], ["O", 0.3622, 0.905, 0.8914], ["O", 0.4386, 0.4046, 0.6365], ["O", 0.8126, 0.4973, 0.8063], ["O", 0.1097, 0.5774, 0.8021], ["O", 0.6398, 0.2453, 0.7703], ["Si", 0.3643, 0.5703, 0.7306], ["In", 0.9927, 0.2575, 0.9267], ["O", 0.2453, 0.6446, 0.9294], ["O", 0.8286, 0.6906, 0.6388], ["O", 0.5113, 0.9957, 0.9601], ["In", 0.1436, 0.6683, 0.7584], ["O", 0.6135, 0.5862, 0.6754], ["Si", 0.2142, 0.837, 0.6938], ["O", 0.3343, 0.4582, 0.7061], ["O", 0.2299, 0.5586, 0.7451], ["O", 0.9402, 0.4899, 0.7619], ["O", 0.6211, 0.3186, 0.6381], ["O", 0.33, 0.14, 0.6392], ["O", 0.5134, 0.7227, 0.8027], ["O", 0.4751, 0.5399, 0.9604], ["O", 0.917, 0.3888, 0.9166], ["O", 0.9839, 0.5394, 0.637], ["O", 0.3862, 0.6723, 0.6421], ["Si", 0.2505, 0.1449, 0.9289], ["Si", 0.1456, 0.8891, 0.7919], ["In", 0.5426, 0.0509, 0.8678], ["O", 0.7403, 0.8962, 0.8357], ["Si", 0.4729, 0.2863, 0.6504], ["O", 0.818, 0.4955, 0.8718], ["Si", 0.9964, 0.0946, 0.7576], ["O", 0.078, 0.8287, 0.8237], ["In", 0.5171, 0.8629, 0.6645], ["O", 0.1907, 0.8666, 0.6353], ["O", 0.0109, 0.7794, 0.7731], ["O", 0.7507, 0.1431, 0.8528], ["O", 0.2177, 0.4571, 0.8397], ["O", 0.4272, 0.3192, 0.7806], ["In", 0.7547, 0.8535, 0.8798], ["O", 0.052, 0.0106, 0.6386], ["O", 0.1675, 0.1984, 0.7553], ["Si", 0.2084, 0.373, 0.8693], ["O", 0.3423, 0.1661, 0.958], ["O", 0.4903, 0.8425, 0.8515], ["O", 0.8894, 0.2902, 0.7912], ["O", 0.3851, 0.9239, 0.6924], ["In", 0.3734, 0.7202, 0.8893], ["O", 0.0365, 0.7115, 0.9199], ["Si", 0.1354, 0.6863, 0.9436], ["O", 0.2109, 0.8219, 0.9634], ["Si", 0.1335, 0.5415, 0.8353], ["O", 0.1315, 0.3825, 0.9632], ["O", 0.3161, 0.499, 0.8914], ["O", 0.6916, 0.854, 0.9609], ["Si", 0.6828, 0.5094, 0.8753], ["O", 0.3617, 0.1078, 0.7456], ["O", 0.1366, 0.9831, 0.9249], ["In", 0.8528, 0.6935, 0.8203], ["O", 0.5712, 0.748, 0.9035], ["O", 0.7916, 0.632, 0.9612], ["O", 0.1355, 0.7929, 0.7248], ["O", 0.0164, 0.4122, 0.6799], ["O", 0.8449, 0.8149, 0.6888], ["O", 0.8397, 0.0352, 0.9147], ["Si", 0.583, 0.8747, 0.7287], ["O", 0.1662, 0.6903, 0.6777], ["In", 0.8505, 0.3285, 0.8751], ["Si", 0.5859, 0.6927, 0.7751], ["O", 0.2777, 0.8621, 0.7849], ["O", 0.3755, 0.1917, 0.9044], ["O", 0.5409, 0.9856, 0.7407], ["O", 0.2183, 0.0572, 0.7917], ["O", 0.7313, 0.5604, 0.7358], ["O", 0.6701, 0.3285, 0.96], ["O", 0.1733, 0.9562, 0.6834], ["O", 0.1661, 0.3695, 0.6408], ["O", 0.1969, 0.6711, 0.8575], ["In", 0.3673, 0.5023, 0.6648], ["O", 0.6603, 0.5148, 0.9099], ["O", 0.0498, 0.2981, 0.8813], ["O", 0.5395, 0.0154, 0.6389], ["O", 0.2638, 0.2637, 0.8628], ["O", 0.0107, 0.5581, 0.9625], ["O", 0.8343, 0.1412, 0.9618], ["In", 0.8915, 0.0183, 0.6997], ["O", 0.4774, 0.2817, 0.6849], ["O", 0.6945, 0.6493, 0.7886], ["O", 0.673, 0.9451, 0.6996], ["O", 0.1913, 0.2504, 0.9258], ["O", 0.8847, 0.2044, 0.6403], ["O", 0.7233, 0.6562, 0.8575], ["In", 0.4788, 0.0441, 0.7777], ["Si", 0.1772, 0.9899, 0.6496], ["In", 0.6557, 0.6707, 0.9358], ["O", 0.6986, 0.278, 0.7109], ["In", 0.2104, 0.8751, 0.8604], ["O", 0.9035, 0.5765, 0.69], ["Si", 0.3916, 0.2354, 0.8697], ["In", 0.9189, 0.7506, 0.7287]]}, "definitions": "The barrier for holes is the channel's valence edge less the insulator's, and that for electrons is the insulator's conduction edge less the channel's. By our own rule, the glass's valence edge passes over one filled level for every 20 anions, which in oxides usually puts it 0.2 to 0.7 eV under the highest, and with nitrogen can put it further. Its conduction edge passes over up to as many empty levels that are spread over fewer than ten atoms.", "run_times": ["r²SCAN and HSE06 on the channel's crystal (4 atoms): 11 s on 16 vCPUs (Intel Xeon).", "melt, quench and vibrations of the glass with PET-MAD, 6 runs (121 atoms): 1,505 to 3,036 s each on 4 vCPUs (AMD EPYC, Intel Xeon).", "r²SCAN relaxation of the glass in the DFT code, 6 runs (121 atoms): 483 to 802 s each on 16 vCPUs (AMD EPYC, Intel Xeon).", "levels of the glass in the DFT code, once with HSE06 and twice with dielectric-dependent PBE0, 6 runs (121 atoms): 249 to 633 s each on 16 vCPUs (AMD EPYC, Intel Xeon).", "melt and quench of the insulator on the channel with PET-MAD, 10 runs (298 atoms): 911 to 1,715 s each on 16 vCPUs (AMD EPYC, Intel Xeon).", "r²SCAN relaxation of the stack in the DFT code, 10 runs (388 atoms): 369 to 1,154 s each on 16 vCPUs (AMD EPYC, Intel Xeon)."]}